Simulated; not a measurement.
{"formula": "In4CrCl6", "space_group": "P4/mnc", "property": "electric field gradients and quadrupole couplings", "method": {"name": "r²SCAN+U+rVV10 (U = 1 eV on Cr)", "program": "dft", "known_error": "In our tests on 74 crystals, none a known magnet or with a U, 83 quadrupole couplings lay typically 10% from the measured ones, but small ones can be far off, and in four salts with nearly degenerate d orbitals Fe's Mössbauer splittings were mostly 1.6 to 3 times too large."}, "notes": ["The gradients are for atoms at rest. Vzz is the tensor's principal value of largest size. A coupling is the size of eQVzz/h, for the isotope's tabulated quadrupole moment Q (Stone, IAEA, INDC(NDS)-0833, 2021). A site's number counts its element's sites in the structure's order.", "Spin–orbit coupling is left out, which can move the gradients at and beside In. In our tests it moved some heavy elements' by next to nothing, and Bi's in Bi₂Se₃ by over half.", "The gradients are those of the magnetic state, whose order, uneven filling of the orbitals or slight distortion can give a site a gradient or an asymmetry that the structure's symmetry forbids. Where it makes a site's atoms differ, the largest is given. An NQR line leaves out the hyperfine field of that order, which would split it.", "The remaining notes are on the crystal's structure and ground state.", "In our tests on five chlorides and bromides, the gap in r²SCAN with a U was up to 1.5 eV too narrow.", "r²SCAN+U+rVV10 can choose the wrong magnetic order, or give one to a crystal that really has none."], "caution": "Some of these results are doubtful; see the notes after them.", "values": {"sites": {"In": {"Vzz_1e21_V_per_m2": 4.05, "asymmetry": 0.92, "isotope": "115In", "quadrupole_coupling_size_MHz": 75.5, "highest_NQR_line_MHz": 11.7}, "Cr": {"Vzz_1e21_V_per_m2": 8.77, "asymmetry": 0.0, "isotope": "53Cr", "quadrupole_coupling_size_MHz": 31.8, "highest_NQR_line_MHz": 15.9}, "Cl1": {"Vzz_1e21_V_per_m2": 4.23, "asymmetry": 0.0, "Vzz_axis": "along c (towards a neighbouring Cr)", "isotope": "35Cl", "quadrupole_coupling_size_MHz": 8.36, "highest_NQR_line_MHz": 4.18}, "Cl2": {"Vzz_1e21_V_per_m2": 1.03, "asymmetry": 0.88, "Vzz_axis": "at right angles to c (towards a neighbouring Cr)", "isotope": "35Cl", "quadrupole_coupling_size_MHz": 2.03, "highest_NQR_line_MHz": 1.14}}}, "structure": {"cell": {"a": 8.236, "c": 8.715}, "sites": [["In", "8g", 0.1442, 0.6442, 0.25], ["Cr", "2a", 0, 0, 0], ["Cl", "4e", 0, 0, 0.2734], ["Cl", "8h", 0.1492, 0.2806, 0]], "relaxed_in": "r²SCAN+U+rVV10 (U = 1 eV on Cr)", "starting_structure": "a calculated one from the Alexandria database"}, "ground_state": {"method": "r²SCAN+U+rVV10", "program": "dft", "energy_above_hull_meV_per_atom": 17, "magnetic_order": "antiferromagnetic"}, "notes_on_the_results": {"notes": ["By Löwdin's projections, Cl1's p orbital along the axis of Vzz holds 1.79 electrons, and the two across it 1.82 each on average; Cl2's p orbital along the axis of Vzz holds 1.84 electrons, and the two across it 1.80 each on average. These counts move charge from anions to cations, so they compare only between sites with like neighbours, and to about 0.03 electron. In our tests an imbalance of under 0.2 electron followed the gradient poorly.", "Where the asymmetry is near 1, Vzz's sign and axis say little.", "The remaining notes are on the crystal's structure and ground state.", "The spins lie 7.3 Å or more apart and hardly couple, so they would be paramagnetic at all but the lowest temperatures.", "The electrons with a U may settle in several states, and this is the lowest that a search found in this cell."]}, "run_times": {"this_property": ["r²SCAN+U+rVV10 single point with electric field gradients (22 atoms, 5×5×5 k-mesh, spin-polarised): 49 s on 16 vCPUs (Intel Xeon).", "r²SCAN+U+rVV10 single point (22 atoms, 5×5×5 k-mesh, spin-polarised): 55 s on 16 vCPUs (Intel Xeon).", "Together these used 28 vCPU-minutes."]}}